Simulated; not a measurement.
{"step": "Ge–H → bare Ge + H in a nearby bond, in a cell of charge +1", "site": "a dangling bond on Ge, backed by three Ge", "place": "1.5 Å into the Ge from interface 2, Ge(001) under GeO₂", "stack": "GeO₂ on Ge(001)", "series": ["H that leaves one passivated site, to end in a nearby bond (at H102, a dangling bond on Ge, backed by three Ge) in a stack of GeO₂ on Ge(001), by the charge", "the step X–H → bare X + H in a nearby bond, in a cell of charge +1 (X is the site's own atom), at the dangling bonds in a stack of GeO₂ on Ge(001)"], "model": "The clean cell has 193 atoms and is 11.4 × 11.4 Å in the plane. It repeats 18 Å of Ge and 11 Å of amorphous GeO₂, with no vacuum. In the plane the Ge has r²SCAN's lattice constant (a = 5.677 Å). The film is one small, fully bonded network of about 3.6 g/cm³, which stands in for the glass. The channel's atoms with one, two and three bonds to O number 4, 4 and 0 at interface 1, and 1, 4 and 3 at interface 2. The cell is one of 48 networks that were annealed by switching bonds under a model of springs, with six H atoms on chosen sorts of site. The learned potential PET-MAD relaxed the lowest, and r²SCAN chose among eight for a low energy, a clean gap, a small field in the channel and a usual density. The cell was aged until 47 anneals and pushes with PET-MAD proposed nothing that r²SCAN put 0.01 eV lower. r²SCAN then relaxed its atoms and its period. A real interface has many local structures, and this is only one.", "method": "Plane-wave PAW DFT in our DFT code, with waves that fade out about a cutoff of 510 eV and end at 561, the one k-point (¼, ¼, ¼) and 0.01 eV of Gaussian smearing. A model of springs sketched routes for this step, with its possible partners and the sides from which they meet. A learned potential followed those, and proposed 3 routes. The meta-GGA r²SCAN took a single point at each one's top, and relaxed the ends of each, with all atoms free in a fixed lattice. It ran a climbing-image nudged elastic band of five inner images on 2 of them, and the one with about the lowest top is given, with a preference for the named bonds and for low ends. The values in the screened hybrid HSE06 and the double range-separated hybrid HISS are single points on r²SCAN's structures. A charge's periodic images are removed by this study's own solution of Komsa and Pasquarello's model for layered dielectrics. A band edge is the bulk's in the same functional, lined up by the potential in its layer. Every functional's start, top and end were solved with a search for lower electronic states. This is one step at one site of one model, and another mechanism can be lower. The energies have no vibrations, tunnelling or temperature.", "known_errors": "Against 10 measured activation energies of H₂'s reaction with dangling bonds and of the H's loss, with zero-point terms, HSE06 was 0.35 eV off on average (16% of their size). That missed our marks, but beat predicting no change between like cases. The others' mean misses were: HISS 0.36 eV (17%), r²SCAN 0.39 eV (18%). At the Si and Ge of a channel, its barriers counted from H₂ in the gas were on average 0.33 eV too low (21%), and its energies to free an H atom 0.48 eV too high (18%). Some of the measured barriers count from H₂ dissolved in the oxide, which could move that first error by 0.1 eV (6%) either way. Those are all in Si, SiGe, SiC or SiO₂, and no other material's, passivant's or step's energy was checked. This stack's HSE06 barrier for holes from Ge into amorphous GeO₂, as a mean over its interfaces, is 0.64 eV (16%) under the median of 3 laboratories' measurements, which span 0.9 eV. In 162 cases drawn at random, a wider search from another seed found a top over 0.1 eV lower in r²SCAN for 11, by up to 1.05 eV (65% of its barrier). In 124 cases, VASP's r²SCAN barrier on the same structures differed by 0.01 eV on average (0.9%).", "notes": ["In r²SCAN the path passes a well of at least 0.22 eV, so it is more than one step, and only one of its tops was climbed.", "The hybrids' values are single points on r²SCAN's path.", "In r²SCAN another route's end, with the products placed otherwise, lies 0.20 eV under this one's, so the barrier from there is that much higher.", "In HSE06, HISS and r²SCAN throughout the step a carrier stays in the stack's own bands, or on atoms further from the site, so the reacting atoms have another charge than the cell's, and the energies have no correction."], "conventions": "The reaction energy is the end's less the start's. Each is this route's own local minimum, with the reactants or the products side by side, and their lowest form can lie well under it. Atoms keep their numbers in the clean stack, but for added ones and the site's own H, which follow those, and z runs across the layers. Each near atom is given in one periodic image, so a bond may cross the cell's edge. An IAO charge is an atom's charge in our DFT code's intrinsic atomic orbitals. This thin cell's gap is wider than the bulk's, so it can hold a carrier on atoms that it would leave in a thick layer.", "bonds_in_r²SCAN": {"broken": ["Ge3–Ge12", "Ge4–H194"], "formed": ["Ge3–H194", "Ge12–H194"]}, "barrier_eV": {"HSE06": 1.77, "HISS": 2.03, "r²SCAN": 1.66}, "reverse_barrier_eV": {"HSE06": 0.48, "HISS": 0.56, "r²SCAN": 0.49}, "reaction_energy_eV": {"HSE06": 1.28, "HISS": 1.46, "r²SCAN": 1.17}, "agreement_of_the_functionals": {"spread_of_the_barrier": "0.37 eV, or 21% of HSE06's barrier", "all_give_the_reaction_energy_one_sign": true}, "paths": {"r²SCAN": {"distance_along_it_angstrom": [0.0, 1.01, 2.26, 2.94, 4.11, 4.9, 5.68], "uncorrected_energy_eV": [0.0, 0.84, 0.62, 0.71, 1.66, 1.32, 1.17], "lengths_angstrom": {"Ge3–Ge12": [2.5, 2.49, 2.49, 2.48, 2.88, 3.26, 3.26], "Ge3–H194": [3.21, 2.4, 1.65, 1.63, 1.57, 1.64, 1.7], "Ge4–H194": [1.51, 1.52, 1.87, 1.87, 2.44, 3.11, 3.6], "Ge12–H194": [4.74, 4.17, 3.29, 2.96, 2.15, 1.81, 1.71]}}}, "hydrogen's_vibrations_in_r²SCAN": {"moving_atoms_with_all_others_held": ["H194"], "harmonic_modes_per_cm": {"start": [517, 625, 2206], "top": ["214i", 415, 1817], "end": [445, 758, 1470]}, "zero_point_energy_to_add_eV": {"barrier": {"H": -0.069, "D": -0.049}, "reverse_barrier": {"H": -0.027, "D": -0.019}, "reaction_energy": {"H": -0.042, "D": -0.03}}}, "rates": {"about": "Estimates as (kT/h) exp(−barrier/kT), with any zero-point term above, and with no entropy or tunnelling. They are for atoms that already lie as at that end, so the supply of a reactant isn't in them. A barrier under 0.15 eV has none, nor has a path with no top between its ends, or an end that is held or that lies over a dip. The isotope ratio is from the harmonic partition functions of the modes above. An error of 0.1 eV is a factor of 18 at 125 °C, and of 6 at 400 °C.", "forward at 125 °C": {"log10_per_second": {"HSE06": -8.6, "HISS": -11.9, "r²SCAN": -7.2}, "spread_in_decades": 4.7, "rate_over_that_with_D_for_every_moving_H": 2.0}, "forward at 400 °C": {"log10_per_second": {"HSE06": 0.4, "HISS": -1.5, "r²SCAN": 1.2}, "spread_in_decades": 2.7, "rate_over_that_with_D_for_every_moving_H": 1.6}, "reverse at 125 °C": {"log10_per_second": {"HSE06": 7.2, "HISS": 6.2, "r²SCAN": 7.1}, "spread_in_decades": 1.0, "rate_over_that_with_D_for_every_moving_H": 1.4}, "reverse at 400 °C": {"log10_per_second": {"HSE06": 9.8, "HISS": 9.2, "r²SCAN": 9.7}, "spread_in_decades": 0.6, "rate_over_that_with_D_for_every_moving_H": 1.4}}, "electrons_in_HSE06": {"gap of Ge, eV": 0.67, "start": {"iao_charges": {"H194": -0.01, "Ge4": 0.14, "Ge3": -0.03, "Ge12": -0.05}, "hirshfeld_spins": {"Ge73": 0.01, "Ge37": 0.01, "Ge50": 0.01, "Ge51": 0.01}}, "top": {"iao_charges": {"H194": 0.02, "Ge4": 0.14, "Ge3": -0.01, "Ge12": -0.04}, "hirshfeld_spins": {"Ge4": 0.04, "Ge3": 0.02, "Ge24": 0.01, "Ge27": 0.01}}, "end": {"iao_charges": {"H194": -0.07, "Ge4": 0.06, "Ge3": 0.09, "Ge12": 0.09}, "hirshfeld_spins": {"Ge4": 0.01, "Ge51": 0.01, "Ge73": 0.01, "Ge3": 0.01}}}, "ends_in_r²SCAN": {"start": [{"atom": "H194", "bonds_angstrom": {"Ge4": 1.511}}, {"atom": "Ge4", "bonds_angstrom": {"H194": 1.511, "Ge15": 2.46, "Ge10": 2.488, "Ge3": 2.531}, "bond_angles_degrees": [102.2, 103.7, 107.4, 110.9, 111.9, 120.7]}, {"atom": "Ge3", "bonds_angstrom": {"Ge11": 2.487, "Ge12": 2.495, "Ge4": 2.531, "Ge128": 2.587}, "bond_angles_degrees": [100.2, 102.6, 102.9, 111.3, 114.0, 123.3]}, {"atom": "Ge12", "bonds_angstrom": {"Ge2": 2.434, "Ge20": 2.462, "Ge17": 2.466, "Ge3": 2.495}, "bond_angles_degrees": [102.4, 102.7, 105.8, 109.2, 112.1, 124.0]}], "end": [{"atom": "H194", "bonds_angstrom": {"Ge3": 1.702, "Ge12": 1.713}, "bond_angles_degrees": [145.0]}, {"atom": "Ge4", "bonds_angstrom": {"Ge15": 2.536, "Ge10": 2.554, "Ge3": 2.595}, "bond_angles_degrees": [93.8, 99.2, 106.8]}, {"atom": "Ge3", "bonds_angstrom": {"H194": 1.702, "Ge11": 2.524, "Ge128": 2.57, "Ge4": 2.595}, "bond_angles_degrees": [97.8, 100.3, 112.3, 113.1, 113.2, 117.5]}, {"atom": "Ge12", "bonds_angstrom": {"H194": 1.713, "Ge2": 2.427, "Ge17": 2.427, "Ge20": 2.433}, "bond_angles_degrees": [91.1, 107.8, 109.3, 113.9, 115.4, 116.7]}]}, "near_atoms_in_r²SCAN_angstrom": {"start": {"H194": [0.96, 2.15, -1.35], "Ge3": [-1.38, 0.31, -0.14], "Ge12": [-0.47, -1.48, 1.34], "Ge4": [0.46, 2.04, 0.07], "Ge20": [0.99, -0.22, 2.86], "O184": [1.6, -2.3, -1.3], "Ge15": [2.33, 1.23, 1.45], "Ge2": [0.87, -3.09, 0.1], "Ge128": [-2.16, -0.11, -2.57], "Ge11": [-3.21, 1.27, 1.24], "O173": [2.5, -0.13, -2.69], "O163": [-0.8, -0.03, -3.7], "H101": [-3.61, -1.7, -0.39], "Ge10": [-0.35, 4.05, 1.29], "Ge19": [-1.88, 2.75, 2.73], "O161": [-0.25, -4.3, -0.58], "O168": [-3.03, -1.64, -2.77], "Ge17": [-1.86, -2.93, 2.78], "O171": [0.3, 4.03, -2.48], "O162": [3.02, 2.71, -2.46], "O178": [-3.45, 0.98, -3.06], "Ge113": [3.21, 1.28, -3.45], "Ge123": [2.04, 4.19, -2.42], "O154": [2.38, 4.79, -0.82], "Ge26": [-0.38, -4.4, 4.13]}, "top, those over 0.1 Å from the start": {"H194": [0.0, 0.0, 0.0], "Ge3": [-1.43, 0.52, -0.38], "Ge12": [-0.52, -1.53, 1.42], "Ge4": [0.63, 2.33, -0.33], "Ge15": [2.29, 1.34, 1.37], "Ge128": [-2.19, -0.14, -2.7], "O163": [-0.8, -0.12, -3.79], "Ge10": [-0.26, 4.05, 1.33], "O178": [-3.44, 0.97, -3.25]}, "end, those over 0.1 Å from the start": {"H194": [-0.96, -0.9, 0.27], "Ge3": [-1.34, 0.63, -0.38], "Ge12": [-0.29, -1.72, 1.61], "Ge4": [0.68, 2.25, -0.31], "Ge20": [1.05, -0.13, 2.87], "O184": [1.55, -2.22, -1.2], "Ge15": [2.33, 1.31, 1.37], "Ge2": [0.96, -3.2, 0.14], "Ge128": [-2.23, -0.07, -2.69], "O163": [-0.83, -0.09, -3.78], "Ge10": [-0.25, 3.99, 1.31], "Ge17": [-1.9, -3.03, 2.88], "O178": [-3.47, 1.01, -3.32]}}, "other_routes_in_r²SCAN": ["Its top lies 0.11 eV over the given one's."], "run_times": ["r²SCAN relaxation in our DFT code (193 atoms): 119 s on 16 vCPUs (AMD EPYC).", "r²SCAN single point with a search for lower states in our DFT code, 4 runs (193 atoms): 159 to 932 s each on 16 vCPUs (AMD EPYC, Intel Xeon).", "sketches of the reaction's routes from a model of springs: 3 s on 2 vCPUs (Intel Xeon).", "searches for saddles and their ends with a learned potential, and not DFT (193 atoms): 22 s on one shared H100.", "r²SCAN single point in our DFT code, 3 runs (193 atoms): 132 to 140 s each on 16 vCPUs (AMD EPYC).", "r²SCAN relaxation of a reaction's end in our DFT code, 6 runs (193 atoms): 247 to 1,419 s each on 16 vCPUs (AMD EPYC, Intel Xeon, Intel Xeon 6975P-C, Intel Xeon Platinum 8488C).", "r²SCAN elastic band in our DFT code, 2 runs (193 atoms): 1,132 to 1,707 s each on 32 vCPUs (AMD EPYC).", "HSE06 single point with a search for lower states in our DFT code, 4 runs (193 atoms): 978 to 1,706 s each on 32 vCPUs (AMD EPYC, Intel Xeon).", "HISS single point with a search for lower states in our DFT code, 4 runs (193 atoms): 836 to 2,036 s each on 32 vCPUs (AMD EPYC, AMD EPYC 9755).", "r²SCAN displacements of hydrogen in our DFT code, 3 runs (193 atoms): 505 to 960 s each on 16 vCPUs (AMD EPYC, Intel Xeon)."]}